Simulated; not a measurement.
{"formula": "GdHSe", "space_group": "P-6m2", "property": "refractive index and optical absorption", "method": {"name": "r²SCAN by independent particles, moved to HSE06's gap, without excitons, local fields, phonons or spin–orbit coupling", "program": "dft", "known_error": "We have no test on magnets, and in our tests on 54 other crystals with direct gaps over 1.2 eV, it missed the refractive index measured below the gap by 3% on average."}, "notes": ["In a magnet one shift for all transitions is crude, and those within an ion's own shell, which colour many such crystals, are missing. r²SCAN misplaces the f levels of Gd, so the transitions from or to them are unreliable.", "The onsets share the error of HSE06's gap. In our tests on 150 semiconductors to which it gave 1 to 4 eV, HSE06 missed the measured gap by 0.3 eV on average, and was up to about 1 eV too narrow in ionic ones.", "The remaining notes are on the crystal's structure and ground state.", "The gap in r²SCAN is typically 20 to 30% too narrow, by our tests.", "r²SCAN can choose the wrong magnetic order, or give one to a crystal that really has none."], "caution": "Some of these results are doubtful; see the notes after them.", "values": {"refractive_index_at_long_wavelengths": 2.76, "electronic_permittivity": 7.59, "refractive_index_at_589_nm": 2.97, "refractive_index_at_589_nm_by_polarisation": {"across c": 2.96, "along c": 2.98}, "birefringence_at_long_wavelengths": 0.039, "birefringence_at_589_nm": 0.026, "abbe_number": null, "onset_of_direct_absorption_at_1_per_μm_eV": 2.89, "onset_above_band_gap_eV": 0.55, "onset_of_direct_absorption_at_10_per_μm_eV": 3.36, "direct_absorption_at_589_nm_per_μm": 0, "efficiency_of_an_ideal_solar_cell_0.5_μm_thick_by_direct_absorption_percent": 4.6}, "structure": {"cell": {"a": 3.882, "c": 3.954}, "sites": [["Gd", "1a", 0, 0, 0], ["H", "1c", "1/3", "2/3", 0], ["Se", "1f", "2/3", "1/3", 0.5]], "relaxed_in": "r²SCAN", "starting_structure": "a calculated one from the Materials Project"}, "ground_state": {"method": "r²SCAN", "program": "dft", "energy_above_hull_meV_per_atom": 0, "magnetic_order": "antiferromagnetic"}, "notes_on_the_results": {"notes": ["Every transition is moved up by 0.34 eV, which makes the least direct gap 2.88 eV, as in HSE06. The band gap in HSE06 is 2.34 eV, and without phonons nothing is absorbed between the two.", "The transition across r²SCAN's least direct gap is allowed: its Kane energy 2|p|²/m is 8.30 eV, as a mean over polarisations (12 across c and 0.00 along c). That is summed over the 2 transitions within about 0.03 eV of the lowest.", "Some polarisation reaches 1 per μm at 2.88 eV, and at 3.24 eV all of them do, a spread of 0.36 eV. By axis, it is first reached at 2.88 eV across c and 3.24 eV along c.", "Up to 10 eV, the mean ε₂, smoothed by 0.1 eV, has peaks of 8.7 at 3.9 eV, 12 at 4.8 eV and 12 at 6.3 eV.", "The mean index rises by 0.2024 from 656 to 486 nm, for an Abbe number of 9.7, which doesn't count, since with phonons the crystal would absorb some of that light across its indirect gap.", "Sunlight (AM1.5G) offers 8.4 mA/cm² above the band gap of 2.34 eV, of which a film 500 nm thick on a mirror, with no reflection at its front, absorbs 2.5 by direct transitions. With only the radiative loss of a perfect absorber with that gap, a film's efficiency would be 4.6%. With so indirect a gap a real film also absorbs with a phonon's help, as silicon does, and could be far more efficient.", "The order of its spins splits polarisations that the given structure makes alike, so the spread of the onsets is unsure, and the birefringence may owe something to that order.", "The remaining notes are on the crystal's structure and ground state.", "Learned potentials relaxed some other structures of this formula and put them higher, and DFT didn't calculate them, so one may still be lower."]}, "run_times": {"this_property": ["HSE06 single point with band energies (6 atoms, 64 k-points, bands at 1 k-point, spin-polarised): 12 s on 16 vCPUs (AMD EPYC).", "PBEsol+U single point (6 atoms, 24 k-points, spin-polarised): 3 s on 4 vCPUs (AMD EPYC).", "HSE06 single point (6 atoms, 64 k-points, spin-polarised): 12 s on 16 vCPUs (Intel Xeon).", "r²SCAN single point with independent-particle optics (6 atoms, 500 k-points, 81 bands, k·p interpolation between the k-points, spin-polarised): 1.8 min on 4 vCPUs (AMD EPYC).", "r²SCAN single point with independent-particle optics (6 atoms, 500 k-points, 1 k-point for the optics, 35 empty bands, spin-polarised): 35 s on 4 vCPUs (AMD EPYC).", "Together these used 16 vCPU-minutes."]}}